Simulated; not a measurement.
{"formula": "V2Ni21B6", "space_group": "Fm-3m", "property": "orbital make-up of the electronic states", "method": {"name": "r²SCAN, with Löwdin's projections of the states", "program": "our DFT code", "known_error": "In our tests on 61 crystals, our DFT code and VASP agreed within 0.05 eV on a centre and 1 point on a share nine times in ten, but another choice of orbitals often changes a share by 10 to 60% of itself, and typically moves a centre by 0.1 eV, or by 0.3 for an early metal's d and 0.7 for a metal's p."}, "notes": ["Our DFT code projects the states on free atoms' orbitals, made orthogonal by Löwdin's method, and our own script averages over energy, so counts and shares are approximate.", "A shell's centre is the mean energy of the middle 80% of its filled states, over all its element's atoms, and its marks are the means around their 10% and 90% points. Its count includes its share of the bonds, so a formally empty shell has one too.", "Energies are from the Fermi level, and states are counted down to −12 eV, or −17 for V 3d and B 2p. A shell may have gaps between its marks, so its centre is a mean and needn't be a level. Weight in a distant band can pull a mark far out, and the centre too.", "Densities of states are of both spins, and are converged to about 5%, except beside narrow peaks and in dips. Those at the Fermi level are averaged over about 0.1 eV, so beside a steep edge they take in its tail.", "The rest of the states lies in shells that aren't named, such as most elements' outer s, or in no orbital, as between the atoms. Most metals' empty p shells aren't projected on, so their neighbours' counts and shares take in part of that weight."], "caution": "The crystal's structure or ground state is in some doubt; see the notes after the results.", "structure": {"cell": {"a": 10.341}, "sites": [["V", "8c", 0.25, 0.25, 0.25], ["Ni", "4a", 0, 0, 0], ["Ni", "32f", 0.3813, 0.3813, 0.3813], ["Ni", "48h", 0, 0.1702, 0.1702], ["B", "24e", 0.2693, 0, 0]], "relaxed_in": "r²SCAN", "starting_structure": "a calculated one from the Materials Project"}, "values": {"filled_shells": {"V 3d": {"electrons_per_atom": 3.8, "centre_eV": -2.57, "lower_mark_eV": -4.4, "upper_mark_eV": -0.4}, "Ni 3d": {"electrons_per_atom": 8.8, "centre_eV": -2.32, "lower_mark_eV": -4.4, "upper_mark_eV": -0.6}, "B 2p": {"electrons_per_atom": 2.8, "centre_eV": -4.95, "lower_mark_eV": -6.9, "upper_mark_eV": -2.4}}, "states_at_the_fermi_level_per_eV_per_atom": 0.74, "mean_states_per_eV_per_atom_in_ranges_from_the_fermi_level": {"−1.5 to 0 eV": 1.51, "−0.3 to 0 eV": 0.88, "0 to 0.3 eV": 0.62, "0 to 1.5 eV": 0.63}, "shares_at_the_fermi_level_percent": {"Ni 3d": 71, "V 3d": 14, "B 2p": 6, "the rest": 9}, "states_at_the_fermi_level_per_eV_per_atom_of_its_element": {"V 3d": 1.52, "Ni 3d": 0.73, "B 2p": 0.21}}, "ground_state": {"method": "r²SCAN", "program": "our DFT code", "energy_above_hull_meV_per_atom": 6, "magnetic_order": "ferrimagnetic", "kind_of_order_is_decided_in_this_method": false}, "notes_on_the_results": {"notes": ["Within 1.5 eV of the Fermi level the density of states, per eV and atom and averaged over about 0.1 eV, is highest (2.33) at −1.30 eV. Within 1.5 eV of the Fermi level it is lowest (0.42) at +1.20 eV.", "The remaining notes are on the crystal's structure and ground state.", "DFT often gives a metal weak moments that the real one lacks, so this one's may not be real."]}, "run_times": {"this_property": ["Our DFT code, r²SCAN single point with density of states (29 atoms, 6×6×6 k-mesh, 11×11×11 k-mesh for the density of states, spin-polarised): 5.2 min on 16 vCPUs (Intel Xeon)."]}}